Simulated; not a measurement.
{"formula": "HgSO4", "space_group": "Pmn2_1", "property": "lattice thermal conductivity", "of": {"temperature_K": 300}, "method": {"name": "the phonons' Boltzmann equation with three-phonon, four-phonon and isotope scattering, and wave-like tunnelling between branches, on forces from r²SCAN", "program": "The DFT code, phono3py 4.13 and FourPhonon 1.3, with our own scripts for the force constants", "known_error": "In our tests near 300 K, some in PBEsol, crystals that were too anharmonic for this method or had imaginary modes came out at 0.3 to 4 times the measured value."}, "notes": ["Wavevectors q are in the reciprocal axes of the conventional cell.", "The values leave out spin–orbit coupling.", "The remaining notes are on the crystal's structure and ground state.", "The gap in r²SCAN is typically 20 to 30% too narrow, by our tests."], "caution": "Some of these results are doubtful; see the notes after them.", "values": {"conductivity_W_per_m_K": null}, "structure": {"cell": {"a": 6.627, "b": 4.797, "c": 4.849}, "sites": [["Hg", "2a", 0, 0.1758, 0], ["S", "2a", 0, 0.6768, 0.4889], ["O", "2a", 0, 0.3734, 0.4345], ["O", "2a", 0, 0.7145, 0.7909], ["O", "4b", 0.1775, 0.8139, 0.3566]], "relaxed_in": "r²SCAN", "starting_structure": "a measured one from the Crystallography Open Database"}, "ground_state": {"method": "r²SCAN", "program": "dft", "energy_above_hull_meV_per_atom": 0, "magnetic_order": "none"}, "notes_on_the_results": {"notes": ["The conductivity isn't settled, since the calculation gives its phonons a mean width of 11.6% of their frequencies, which is too wide for the method, whose limit is 8%. That width may be the method's error, since the crystal has stiff bonds, with phonons up to 1183 cm⁻¹, and where such bonds swing, as in a molecular ion, this method can overstate four-phonon scattering. Without four-phonon scattering, whose calculated rates are unsure once they are so high, the mean width would be 5.0%. The fitted force constants give no imaginary phonon.", "The solution itself came to 0.98 W/(m K), as a mean over directions. That and the figures below may be far off, and count as no values. In our tests, crystals that were too anharmonic mostly came out at 0.4 to 0.9 times their measured conductivities, but CuI at 4 times. The force constants were fitted to the forces in 118 randomly displaced supercells, with Born charges found by perturbation theory with r²SCAN.", "By direction, the solution came to 1.12 W/(m K) along a, 0.93 along b and 0.90 along c.", "The heat capacity is 2.20 MJ/(m³ K). In displacements as large as classical thermal motion's, the cubic forces are 13% of the harmonic ones. The strongest bonds set that figure, which says little of a loosely held atom. Over all the modes, most of which carry little heat, the phonons' widths are on average 11.6% of their frequencies, and would be 5.0% without four-phonon scattering. Four-phonon collisions make 35% of the scattering of those that carry the heat.", "Half of the heat is carried by phonons below 46 cm⁻¹, and nine tenths below 197, in a spectrum that reaches 1183 and whose widest gap runs from 653 to 971. Half is carried by free paths of over 3.7 nm, in modes that hold 1.8% of the heat capacity. Half is carried by phonons that are faster than 1.7 km/s, and half by those that live longer than 1.9 ps. These medians follow whichever modes still carry the heat, so more scattering can raise them.", "By frequency, in steps of 50 cm⁻¹ from zero, the shares of the heat are 52, 28, 6, 5, 4 and 3%, with 3% above 300. By branch, counted from the lowest at each wavevector, the first 6 carry 16, 21, 14, 7, 14 and 6%, and the other 30 together 22%.", "These are the 8 modes with the largest shares of the heat on this mesh of 693 wavevectors, each with its number of equivalent wavevectors, its frequency, speed and lifetime, and their joint share: branch 3 at q = (0, 1/11, 0), ×2, 23 cm⁻¹, 3.6 km/s, 12 ps, 3.0%; branch 2 at q = (1/7, 0, 0), ×2, 14 cm⁻¹, 1.9 km/s, 33 ps, 3.0%; branch 2 at q = (1/7, 0, 1/9), ×4, 18 cm⁻¹, 2.5 km/s, 11 ps, 2.9%; branch 3 at q = (0, 0, 1/9), ×2, 29 cm⁻¹, 3.4 km/s, 8.7 ps, 2.5%; branch 3 at q = (1/7, 0, 0), ×2, 35 cm⁻¹, 4.7 km/s, 3.6 ps, 1.8%; branch 1 at q = (1/7, 0, 0), ×2, 11 cm⁻¹, 1.4 km/s, 34 ps, 1.7%; branch 1 at q = (0, 1/11, 0), ×2, 11 cm⁻¹, 1.7 km/s, 29 ps, 1.7%; branch 2 at q = (0, 1/11, 1/9), ×4, 17 cm⁻¹, 1.6 km/s, 16 ps, 1.6%. The modes nearest Γ also stand for the longer waves that the mesh misses, so their shares, and those of the lowest frequencies, depend on the mesh. The four-phonon rates are sampled at random, so the lifetime and share of a mode that is scattered mostly that way can be far off.", "It would be 42% higher without four-phonon scattering, the same with one isotope of each element, and the same by relaxation times. Tunnelling between modes gives 37% of it, or 0.36 W/(m K), which is left out of the shares of the heat above. Our own correction for the longest sound waves, which phono3py's mesh samples poorly, gives 8% of the conductivity. In grains of 100 nm, whose walls scatter every phonon, it is 0.92 W/(m K), or 94% as much. That includes 0.36 W/(m K) of tunnelling, which was calculated again with the walls' scattering added to the modes' widths. Of the heat in those grains, tunnelling aside, half is carried below 52 cm⁻¹ and nine tenths below 204, and the lowest three branches carry 47%. With tunnelling, the conductivity within such a grain is 1.05 W/(m K) along a, 0.87 along b and 0.84 along c. Tunnelling isn't calculated again for the mean values without four-phonon scattering and with one isotope of each element, but is held at 0.36 W/(m K).", "By the fitted force constants, the lowest optical mode at Γ is 41 cm⁻¹, moving the atoms mostly along b, with 92% of its kinetic energy on Hg; and the lowest mode of the waves that double the cell, at q = (1/2, 1/2, 1/2), is 28 cm⁻¹, with 78% of its kinetic energy on Hg and 19% on O. Under 40 cm⁻¹ the fit can be off by tens of cm⁻¹, and can hide a weak instability. A mode can be low because its atoms are heavy, so these shares needn't show which atom is held most loosely.", "At 300 K its phonons are strongly damped. Heat then also shifts their frequencies, which is left out, and can change the value by a third or more. The widths and the four-phonon share may be too high, and the conductivity too low, since the crystal has stiff bonds, with phonons up to 1183 cm⁻¹, and where such bonds swing, as in a molecular ion, this method can overstate four-phonon scattering.", "A separate calculation of its harmonic spectrum, by frozen waves, found no imaginary mode at its own wavevectors."]}, "run_times": {"this_property": ["Drawing of randomly displaced supercells: 2 s on 4 vCPUs (AMD EPYC).", "r²SCAN single point, 98 runs: from 6 s (36 atoms, 18 k-points) to 22 s (60 atoms, 3×3×3 k-mesh) on 16 vCPUs (AMD EPYC), summing to 17 min.", "r²SCAN single point, 24 runs: from 13 s (36 atoms, 12 k-points) to 27 s (48 atoms, 2×2×2 k-mesh) on 4 vCPUs (AMD EPYC), summing to 8.0 min.", "r²SCAN DFPT permittivity and Born charges with their ground state (12 atoms, 96 k-points, further k-points of its own for the field's response): 88 s on 4 vCPUs (Intel Xeon 6975P-C).", "phono3py and FourPhonon, phonon Boltzmann transport with three-phonon scattering and randomly sampled four-phonon processes, after a fit of force constants to given forces (12 atoms, 693 three-phonon q-points): 3.1 min on 16 vCPUs (AMD EPYC).", "Together these used 6.0 vCPU-hours."]}}